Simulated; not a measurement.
{"formula": "CeAl2Ge2", "space_group": "P-3m1", "property": "a calculation that gave no result", "of": {"calculation": "harmonic phonons", "settings": {"functional": "r2SCAN", "listed": true, "wide": true}}, "method": {"name": "harmonic phonons, for the crystal as relaxed in r²SCAN", "program": "dft"}, "notes": ["The remaining notes are on the crystal's structure and ground state.", "r²SCAN leaves the 4f electron of trivalent Ce at the Fermi level, which can make an insulator a metal. A partly filled 4f shell has several states in r²SCAN, and a calculation can end in one that is up to 0.1 eV per atom above the lowest.", "r²SCAN can give a metal moments that are too large, or that the real one lacks, and can choose the wrong order."], "caution": "Some of these results are doubtful; see the notes after them.", "structure": {"cell": {"a": 4.268, "c": 6.977}, "sites": [["Ce", "1a", 0, 0, 0], ["Al", "2d", "1/3", "2/3", 0.3632], ["Ge", "2d", "1/3", "2/3", 0.7312]], "relaxed_in": "r²SCAN", "starting_structure": "a calculated one from the Materials Project"}, "ground_state": {"method": "r²SCAN", "program": "dft", "energy_above_hull_meV_per_atom": 0, "magnetic_order": "antiferromagnetic", "kind_of_order_is_decided_in_this_method": false}, "notes_on_the_results": {"notes": ["The spectrum isn't settled, since shifts of the atoms by about 0.003 Å changed the energy or the moments by more than harmonic forces allow.", "The remaining notes are on the crystal's structure and ground state.", "The magnetic order is undecided, since the states that were compared may fill their orbitals differently.", "In its magnetic order, a distortion strains the crystal by up to 0.4%, which is averaged out in the structure that is given."]}, "run_times": {"this_calculation": ["r²SCAN single point, 13 runs (10 atoms, 432 k-points, spin-polarised): 6.1 to 33 min each on 16 vCPUs (Intel Xeon), summing to 4.8 h.", "r²SCAN single point, with its SCF unconverged (10 atoms, 432 k-points, spin-polarised): 8.1 min on 16 vCPUs (Intel Xeon).", "Together these used 79 vCPU-hours."]}}